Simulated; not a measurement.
{"formula": "RbKSi2O5", "space_group": "P2_1/c", "property": "electric field gradients and quadrupole couplings", "method": {"name": "r²SCAN", "program": "dft", "known_error": "In our tests on 74 crystals, 83 quadrupole couplings of various elements lay typically 10% from the measured ones, and within 25% four times in five, though small ones can be far off."}, "notes": ["The gradients are for atoms at rest. Vzz is the tensor's principal value of largest size. A coupling is the size of eQVzz/h, for the isotope's tabulated quadrupole moment Q (Stone, IAEA, INDC(NDS)-0833, 2021). A site's number counts its element's sites in the structure's order.", "The remaining notes are on the crystal's structure and ground state.", "The gap in r²SCAN is typically 20 to 30% too narrow, by our tests."], "caution": "Some of these results are doubtful; see the notes after them.", "values": {"sites": {"Rb": {"Vzz_1e21_V_per_m2": -3.17, "asymmetry": 0.9, "isotope": "87Rb", "quadrupole_coupling_size_MHz": 10.2, "highest_NQR_line_MHz": 5.75}, "K": {"Vzz_1e21_V_per_m2": 2.57, "asymmetry": 0.16, "Vzz_axis": "towards a neighbouring O", "isotope": "39K", "quadrupole_coupling_size_MHz": 3.75, "highest_NQR_line_MHz": 1.88}, "Si1": {"Vzz_1e21_V_per_m2": -4.12, "asymmetry": 0.06}, "Si2": {"Vzz_1e21_V_per_m2": -4.47, "asymmetry": 0.11}, "O1": {"Vzz_1e21_V_per_m2": 8.22, "asymmetry": 0.28, "isotope": "17O", "quadrupole_coupling_size_MHz": 5.09, "highest_NQR_line_MHz": 1.5}, "O2": {"Vzz_1e21_V_per_m2": 3.34, "asymmetry": 0.14, "isotope": "17O", "quadrupole_coupling_size_MHz": 2.07, "highest_NQR_line_MHz": 0.618}, "O3": {"Vzz_1e21_V_per_m2": 4.22, "asymmetry": 0.32, "isotope": "17O", "quadrupole_coupling_size_MHz": 2.61, "highest_NQR_line_MHz": 0.768}, "O4": {"Vzz_1e21_V_per_m2": 7.46, "asymmetry": 0.44, "isotope": "17O", "quadrupole_coupling_size_MHz": 4.62, "highest_NQR_line_MHz": 1.34}, "O5": {"Vzz_1e21_V_per_m2": 8.2, "asymmetry": 0.32, "isotope": "17O", "quadrupole_coupling_size_MHz": 5.08, "highest_NQR_line_MHz": 1.49}}}, "structure": {"cell": {"a": 4.927, "b": 14.538, "c": 8.14, "beta": 91.37}, "sites": [["Rb", "4e", 0.2048, 0.2201, 0.2538], ["K", "4e", 0.2687, 0.597, 0.9832], ["Si", "4e", 0.1946, 0.0457, 0.8041], ["Si", "4e", 0.2979, 0.6207, 0.5114], ["O", "4e", 0.1239, 0.5653, 0.6496], ["O", "4e", 0.2283, 0.7258, 0.4948], ["O", "4e", 0.2435, 0.0749, 0.621], ["O", "4e", 0.2471, 0.5656, 0.3342], ["O", "4e", 0.379, 0.1041, 0.9396]], "relaxed_in": "r²SCAN", "starting_structure": "a guess, made by putting other elements into another crystal's structure, and relaxing or resizing it with learned potentials"}, "ground_state": {"method": "r²SCAN", "program": "dft", "energy_above_hull_meV_per_atom": 0, "magnetic_order": "none"}, "notes_on_the_results": {"notes": ["Where the asymmetry is near 1, Vzz's sign and axis say little."]}, "run_times": {"this_property": ["r²SCAN single point with electric field gradients (36 atoms, 72 k-points): 17 s on 16 vCPUs (Intel Xeon)."]}}